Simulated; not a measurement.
{"formula": "MnSO4", "space_group": "Cmcm", "property": "relaxed structure and ground state", "method": {"name": "r²SCAN+U (U = 1.7 eV on Mn)", "program": "dft", "in_general": "The crystal is relaxed with density functional theory in a plane-wave PAW code, using r²SCAN+U, with spin. That is r²SCAN, a meta-GGA functional, with Dudarev's U of 1.4 eV on Ti, 1 eV on V, 1 eV on Cr, 1.7 eV on Mn, 2.5 eV on Fe, 2.3 eV on Co, 2.4 eV on Ni, 2.7 eV on Mo and 3 eV on W. DFT starts from a learned potential's guess (PET-MAD or PET-OMat) where that lies near the starting structure, and from the starting structure too where the guess goes far. A few collinear magnetic orders are tried wherever a moment survives, and the relaxation keeps the starting symmetry unless such an order, or an order of the orbitals, lowers it. All this is at 0 K, for perfectly ordered crystals, without zero-point energy, spin–orbit coupling or long-range dispersion forces. Each U acts on the metal's d orbitals, made orthogonal to its neighbours' orbitals. Shinagawa et al. fitted the values to oxides' enthalpies and cathodes' voltages (2026, arXiv:2611.35542), and we refitted V's and Fe's to measured enthalpies, since theirs act on other orbitals and are too strong on these. With a U the d electrons can settle in several states. So where a magnetic ion's electrons have a choice of orbitals, or a magnet has little or no gap, the DFT code searches for the lowest state within the cell. Where its orbitals have less symmetry than the crystal, the atoms are free to follow. Bonding puts some charge into orbitals that are formally empty, most often under 0.4 of an electron for each orbital and spin, but up to about 0.75 in those that point at the anions around trivalent or tetravalent Mn or Ni. So a d shell's printed occupations add up to more than its ion's count, by about 0.3 for a divalent ion in an oxide, 1 for a trivalent one, 2 for a tetravalent one, and 2 to 4.5 where it is formally empty.", "caveats": ["The reference energies of O₂, F₂, Cl₂ and each metal with a U, and most values of U, were fitted to measured formation enthalpies, which may have included this crystal's."]}, "structure": {"cell": {"a": 5.285, "b": 8.078, "c": 6.826}, "sites": [["Mn", "4a", 0, 0, 0], ["S", "4c", 0, 0.3536, 0.25], ["O", "8f", 0, 0.2544, 0.0709], ["O", "8g", 0.2302, 0.4622, 0.25]], "relaxed_in": "r²SCAN+U (U = 1.7 eV on Mn)", "starting_structure": "a measured one from the Crystallography Open Database", "before_relaxation": {"space_group": "Cmcm", "cell": {"a": 5.267, "b": 8.046, "c": 6.848}, "sites": [["Mn", "4a", 0, 0, 0], ["S", "4c", 0, 0.35, 0.25], ["O", "8f", 0, 0.25, 0.058], ["O", "8g", 0.25, 0.469, 0.25]]}}, "values": {"volume_Å3_per_atom": 12.14, "density_g_per_cm3": 3.44, "formation_energy_eV_per_atom": -1.848, "band_gap_eV": 4.85, "least_direct_gap_eV": 5.03, "magnetic_order": "antiferromagnetic", "net_spin_moment_μB_per_formula_unit": 0.0, "largest_atomic_spin_moment_μB": 4.25}, "measured": ["Measured at an unlisted temperature: a = 5.267 Å, b = 8.046 Å and c = 6.848 Å (Neues Jahrbuch für Mineralogie. Monatshefte, page 210, 1958; COD 1538523). The relaxed volume is 0.4% larger. In the measured cell, the relaxed fractional coordinates put every atom within 0.12 Å of its measured place. One S atom's 4 nearest O in the measured crystal lie at a mean of 1.58 Å, and in the relaxed one the same atoms lie at a mean of 1.48 Å. One Mn atom's 6 nearest O in the measured crystal lie at a mean of 2.13 Å, and in the relaxed one the same atoms lie at a mean of 2.20 Å. Either the calculation or the measurement may be at fault, since published coordinates are often much less sure than the cell."], "notes_on_the_results": {"notes": ["Relaxed MnSO₄: space group Cmcm, 12 atoms in the primitive cell, 12.14 Å³ per atom, 3.44 g/cm³", "Neighbours: Mn has 6 O (2 at 2.11 and 4 at 2.24 Å) [MnO₆ octahedron, angles 79 to 101°]. S has 4 O (2 at 1.46 and 2 at 1.50 Å). O1 has 1 S at 1.46 Å and 1 Mn at 2.11 Å (S–O–Mn 136°). O2 has 1 S at 1.50 Å and 2 Mn at 2.24 Å. The shortest Mn–Mn distance is 3.41 Å.", "Formation energy: −1.848 eV per atom, from Mn's fitted energy, orthorhombic S₈ (space group Fddd) and O₂'s fitted energy.", "Magnetism: antiferromagnetic, with no net moment. Spins are opposed in all of the Mn–Mn pairs at 3.41 Å and in none at 4.83 Å. The spins form alternating (001) layers, 3.4 Å apart. The moments within atomic spheres, whose radii are about 0.4 of each atom's shortest bond and so grow with it, are Mn ±4.25 μB.", "This is the lowest state found from nine collinear starts. On the structure relaxed from parallel spins, rougher runs with fewer k-points give the states these energies in meV per Mn, by the share of Mn–Mn pairs that are opposed: this order (all at 3.41 Å and none at 4.83 Å), −4.8; all at 3.41 Å and half at 4.83 Å, −4.1; none at 3.41 Å and all at 4.83 Å, −4.0; half at 3.41 Å and half at 4.83 Å, −3.9; parallel, 0. With the full k-points, and relaxed only where that promised a gain, this state lies 4.8 meV per Mn below parallel spins. Relaxing this order promised next to no gain, so its structure is the one to which the parallel start relaxed. In the rougher runs, another order has nearly this one's energy, and a gap in r²SCAN+U that is about 0.6 eV narrower. The list leaves out further states, from −3.6 up.", "Occupations of the d shells' natural orbitals, out of 1 for each spin, with U = 1.7 eV on Mn: Mn, majority 1.00 × 3, 0.99 × 2 and minority 0.08, 0.07, 0.02 × 2, 0.01.", "Band gap (r²SCAN+U): 4.85 eV, indirect, from the zone-boundary point k = (0.5, 0.5, 0.5) to Γ. The least direct gap is 5.03 eV, at the zone-boundary point k = (0, 1, 0.5). Here k is in the reciprocal axes of the conventional cell."]}, "run_times": {"this_calculation": ["r²SCAN+U single point, 14 runs (spin-polarised): from 4 s (12 atoms, 48 k-points, light settings) to 83 s (12 atoms, 288 k-points) on 4 vCPUs, summing to 3.9 min.", "r²SCAN+U relaxation (12 atoms, 60 k-points, spin-polarised, 6 steps): 21 s on 4 vCPUs (Intel Xeon 6975P-C).", "r²SCAN+U single point with band energies, 3 runs (12 atoms, 288 k-points, spin-polarised): from 20 s (bands at 15 k-points) to 54 s (bands at 65 k-points) on 4 vCPUs, summing to 2.1 min.", "Together these used 26 vCPU-minutes."]}}